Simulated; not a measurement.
{"formula": "LaGd2Mg3Ir3", "space_group": "Amm2", "property": "plasma frequency and Fermi velocity", "method": {"name": "r²SCAN", "program": "The DFT code and BoltzTraP2 26.3.1", "known_error": "In our tests on 28 metals, its plasma frequencies missed the measured ones by 13% in the median and were mostly too high, most of all in the magnets Fe and FeSn, at 1.7 and 2.6 times the measured."}, "notes": ["BoltzTraP2 interpolated the bands from 1664 irreducible k-points. The sums over the Fermi surface are at 300 K, without spin–orbit coupling. The plasma frequency is Drude's, unscreened. All electrons are taken to have one mean free path λ, which isn't calculated. Correlations that make electrons heavier are left out.", "These are the figures of the magnetic order that is given, and can change much with that order.", "The remaining notes are on the crystal's structure and ground state.", "r²SCAN can choose the wrong magnetic order in a metal."], "caution": "The crystal's structure or ground state is in some doubt; see the notes after the results.", "values": {"plasma_frequency_eV": 2.42, "rms_fermi_velocity_1e5_m_per_s": 3.33, "resistivity_times_mean_free_path_1e-16_ohm_m2": 32.2, "lowest_plasma_frequency_eV": 2.06, "highest_plasma_frequency_eV": 2.83, "resistivity_times_mean_free_path_along_best_axis_1e-16_ohm_m2": 25.5, "resistivity_times_mean_free_path_along_worst_axis_1e-16_ohm_m2": 43.0}, "structure": {"cell": {"a": 4.13, "b": 12.644, "c": 7.339}, "sites": [["La", "2a", 0, 0, 0], ["Gd", "4d", 0, 0.2057, 0.3791], ["Mg", "2b", 0.5, 0, 0.346], ["Mg", "4e", 0.5, 0.1219, 0.7011], ["Ir", "2a", 0, 0, 0.5774], ["Ir", "4e", 0.5, 0.1698, 0.0821]], "relaxed_in": "r²SCAN", "starting_structure": "a calculated one from the Open Quantum Materials Database"}, "ground_state": {"method": "r²SCAN", "program": "dft", "energy_above_hull_meV_per_atom": 7, "magnetic_order": "antiferromagnetic", "kind_of_order_is_decided_in_this_method": false}, "notes_on_the_results": {"notes": ["The plasma frequency is 2.83 eV along a, 2.30 along c and 2.06 along b, with a root mean square of 2.42. On their own k-mesh, these sums have 0.43 states per eV and atom at the Fermi level.", "The resistivity times λ is 25.5 × 10⁻¹⁶ Ω m² along a, 32.5 along c and 43.0 along b, with a harmonic mean of 32.2.", "The remaining notes are on the crystal's structure and ground state.", "The magnetic order is undecided, since the lowest states are too close to rank with confidence."]}, "run_times": {"this_property": ["r²SCAN single point with band energies, 13 runs (18 atoms, 240 k-points, spin-polarised): from 50 s (bands at 46 k-points) to 3.8 min (bands at 320 k-points) on 16 vCPUs (AMD EPYC), summing to 32 min.", "BoltzTraP2, band interpolation and Boltzmann transport, 5 runs (18 atoms, 16 bands): from 3 s (46 irreducible k-points) to 16 s (1,664 irreducible k-points) on 4 vCPUs, summing to 34 s.", "Together these used 8.6 vCPU-hours."]}}